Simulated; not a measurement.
{"formula": "Bi6NpO12", "space_group": "R-3", "property": "band gap", "method": {"name": "HSE06, without phonons or spin–orbit coupling", "program": "dft", "known_error": "We have no test on such magnets, and in our tests on four magnetic dioxides of actinides HSE06 missed the measured gap by 0.3 eV on average."}, "notes": ["Spin–orbit coupling, which is left out, splits a partly filled f shell, and may change this gap markedly.", "Coordinates of k are in the reciprocal axes of the conventional cell.", "The remaining notes are on the crystal's structure and ground state.", "A partly filled 5f shell has several states in r²SCAN, and a calculation can end in one that is up to 0.1 eV per atom above the lowest, with another gap and another ranking of the magnetic orders.", "The ground state's moments on neptunium are the spins alone, without the orbital moments that spin–orbit coupling brings. The real moments on neptunium, and their order, may be quite different, or they may vanish.", "r²SCAN puts the filled 5f levels of neptunium too high and the empty ones too low, so the real gap may be much wider than r²SCAN's, as it was by 1.5 to 2 eV in our tests of three dioxides.", "r²SCAN can choose the wrong magnetic order, or give one to a crystal that really has none."], "caution": "The crystal's structure or ground state is in some doubt; see the notes after the results.", "values": {"band_gap_eV": 3.17, "gap_type": "direct", "valence_top_at": "zone-boundary point k = (0.5, 0, 0.5)", "conduction_bottom_at": "zone-boundary point k = (0.5, 0, 0.5)", "least_direct_gap_eV": 3.17, "band_gap_with_spin_orbit_eV": null}, "structure": {"cell": {"a": 10.58, "c": 9.567}, "sites": [["Bi", "18f", 0.0444, 0.2346, 0.6563], ["Np", "3a", 0, 0, 0], ["O", "18f", 0.0389, 0.1771, 0.8779], ["O", "18f", 0.0376, 0.1961, 0.385]], "relaxed_in": "r²SCAN", "starting_structure": "a calculated one from the Alexandria database"}, "ground_state": {"method": "r²SCAN", "program": "dft", "energy_above_hull_meV_per_atom": 0, "band_gap_eV": 2.13, "band_gap_with_spin_orbit_eV": 1.85, "magnetic_order": "ferromagnetic", "kind_of_order_is_decided_in_this_method": false}, "notes_on_the_results": {"notes": ["Both edges belong to the majority spin.", "HSE06 with spin–orbit coupling isn't set up here for magnets. The change that the coupling makes in r²SCAN would leave a gap of 2.88 eV, but what it does to this partly filled shell there needn't hold in HSE06.", "The remaining notes are on the crystal's structure and ground state.", "The magnetic order is undecided, since the lowest states are too close to rank with confidence."]}, "run_times": {"this_property": ["HSE06 single point with band energies, 2 runs (19 atoms, 3×3×3 k-mesh, bands at 3 k-points, spin-polarised): 2.0 to 2.5 min each on 16 vCPUs (AMD EPYC).", "PBEsol+U single point, 2 runs (19 atoms, 3×3×3 k-mesh, spin-polarised): 9 to 37 s each on 4 vCPUs.", "PBEsol+U search for the lowest filling of the orbitals (19 atoms, 3×3×3 k-mesh, spin-polarised, light settings): 8.7 min on 4 vCPUs (Intel Xeon Platinum 8259CL).", "Together these used 1.8 vCPU-hours."]}}